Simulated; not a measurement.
{"formula": "BiNiO3", "space_group": "P2_1/m", "property": "relaxed structure and formation energy", "method": {"name": "r²SCAN+U (U = 2.4 eV on Ni)", "program": "dft", "known_error": "On oxides and halides with a U in our tests, it missed measured formation enthalpies by 0.03 eV per atom and volumes by 1% on average. Its competing phases and elements may have used any of our builds. Put on one zero, their energies agreed within 0.13 meV per atom in nine of ten, but about one magnetic run in fifty ended in another state."}, "notes": ["A learned potential took the relaxation's first steps, and DFT finished it. No distortion of lower symmetry was looked for, except any that an order of spins or orbitals brings, so the crystal may be unstable against one.", "The values with spin–orbit coupling rest on a further run, with no atom moved and the spins started along c. All the others leave it out. In our tests on four compounds of Pb, formation energies lay 0.12 eV per atom below measured enthalpies on average without the coupling, and 0.03 below with it.", "The hull is built from a list of measured and predicted phases of these elements, in the same method. Most of those were relaxed by a learned potential and then loosely by DFT, which in a few left the potential's cell as it was.", "The energies of the metals with a U, and of O₂, F₂ and Cl₂, each have a shift that is fitted to measured formation enthalpies.", "A label such as Bi1 counts that element's sites, in the structure's order.", "The formation energy is relative to rhombohedral Bi, Ni's fitted energy and O₂'s fitted energy.", "In our tests on oxides of divalent Mn or Ni, the gap in r²SCAN with a U was mostly too narrow, by up to 1.8 eV.", "r²SCAN+U can choose the wrong magnetic order, or give one to a crystal that really has none."], "structure": {"cell": {"a": 5.318, "b": 7.748, "c": 5.621, "beta": 90.49}, "sites": [["Bi", "2e", 0.0173, 0.25, 0.449], ["Bi", "2e", 0.4704, 0.25, 0.9333], ["Ni", "2a", 0, 0, 0], ["Ni", "2d", 0.5, 0, 0.5], ["O", "2e", 0.6121, 0.25, 0.5728], ["O", "2e", 0.8515, 0.25, 0.0304], ["O", "4f", 0.199, 0.0685, 0.7061], ["O", "4f", 0.3207, 0.0668, 0.1816]], "relaxed_in": "r²SCAN+U (U = 2.4 eV on Ni)", "before_relaxation": {"source": "a calculated one from the Materials Project", "space_group": "P2_1/m", "cell": {"a": 5.368, "b": 7.849, "c": 5.682, "beta": 90.34}, "sites": [["Bi", "2e", 0.0203, 0.25, 0.442], ["Bi", "2e", 0.4691, 0.25, 0.9305], ["Ni", "2a", 0, 0, 0], ["Ni", "2d", 0.5, 0, 0.5], ["O", "2e", 0.6171, 0.25, 0.5713], ["O", "2e", 0.8495, 0.25, 0.0379], ["O", "4f", 0.2011, 0.0722, 0.7071], ["O", "4f", 0.3201, 0.0643, 0.1824]]}}, "values": {"formation_energy_eV_per_atom": -1.181, "energy_above_hull_meV_per_atom": 33, "band_gap_eV": 0.81, "gap_is_direct": false, "least_direct_gap_eV": 0.83, "density_g_per_cm3": 9.06, "volume_Å3_per_atom": 11.58, "magnetic_order": "antiferromagnetic", "kind_of_order_is_decided_in_this_method": true, "net_moment_μB_per_formula_unit": 0.0, "formation_energy_with_spin_orbit_eV_per_atom": -1.086, "band_gap_with_spin_orbit_eV": 0.81, "dimensions_of_bonding": 3, "is_polar": false, "nearest_neighbours_Å": {"Ni–O": 2.04, "Bi–O": 2.09}, "neighbours": {"Bi1": "8 O at 2.23 to 2.86 Å [1 more O at 3.23 Å]", "Bi2": "8 O (6 at 2.09 to 2.38 and 2 at 2.77 Å)", "Ni1 and Ni2": "6 O at 2.04 to 2.10 Å [NiO₆ octahedron, angles 83 to 97°]", "O1": "2 Ni at 2.07 Å and 2 Bi at 2.17 and 2.27 Å", "O2": "2 Bi at 2.09 and 2.51 Å and 2 Ni at 2.10 Å", "O3": "2 Ni at 2.04 and 2.05 Å and 3 Bi (1 at 2.23, 1 at 2.38 and 1 at 2.86 Å)", "O4": "2 Ni at 2.05 and 2.09 Å and 3 Bi (1 at 2.15, 1 at 2.63 and 1 at 2.77 Å)"}, "shortest_distances_of_other_pairs_Å": {"Bi–Ni": 3.12, "Bi–Bi": 3.62, "Ni–Ni": 3.85}, "lowest_mixture_of_other_formulas": [{"formula": "Ni7O8", "space_group": "Fm-3m", "share_of_atoms": 0.429, "formation_energy_eV_per_atom": -1.166, "structure_is_from": "our own calculations"}, {"formula": "Bi4O7", "space_group": "P-1", "share_of_atoms": 0.314, "formation_energy_eV_per_atom": -1.291, "structure_is_from": "the Materials Project"}, {"formula": "BiO2", "space_group": "C2/c", "share_of_atoms": 0.257, "formation_energy_eV_per_atom": -1.199, "structure_is_from": "the Materials Project"}], "energy_above_that_mixture_meV_per_atom": 33}, "measured": ["Measured on BiNiO3 (triclinic distorted perovskite, P-1): band gap 1.1 eV (powder, soft X-ray emission and absorption)."], "notes_on_the_results": {"notes": ["Through its 8 O, each Bi shares faces with 2 Ni, edges with 4 Bi and 4 Ni, and corners with 6 Bi and 2 Ni. Through its 6 O, each Ni shares faces with 2 Bi, edges with 4 Bi, and corners with 2 Bi and 6 Ni (Ni–O–Ni 135 to 143°).", "Another structure of this formula, one from the Materials Project in space group R3, lies 4 meV per atom above the crystal, which counts as a tie, and its volume is about 6% larger.", "Occupations of the d shells' natural orbitals, out of 1 for each spin, with U = 2.4 eV on Ni: Ni1, majority 1.00 × 2, 0.99, 0.98 × 2 and minority 1.00, 0.98 × 2, 0.18, 0.16; Ni2, majority 1.00 × 2, 0.99 × 2, 0.98 and minority 1.00, 0.99, 0.98, 0.17, 0.16.", "The band gap is indirect, from the zone-boundary point k = (0.5, 0, 0) to a point near k = (0.4, 0.17, 0.04). At their nearest, the two edges' k-points lie 0.19 Å⁻¹ apart. The least direct gap lies at a point near k = (0.47, 0.11, 0.04). Here k is in the reciprocal axes of the conventional cell.", "Spin–orbit coupling changes the gap by at most a third, and on average narrows the direct gaps by under a third of the least one, so the bands are taken not to be inverted by it."]}, "run_times": {"relaxation_and_ground_state": ["The learned potential PET-OMat, first guess at the structure, which DFT may not use (20 atoms): 11 s on 4 vCPUs (Intel Xeon).", "r²SCAN+U single point, 3 runs (20 atoms): from 16 s (90 k-points, light settings) to 27 s (36 k-points, spin-polarised) on 4 vCPUs (AMD EPYC), summing to 70 s.", "r²SCAN+U single point, 33 runs (spin-polarised): from 11 s (20 atoms, 90 k-points, light settings) to 41 s (20 atoms, 168 k-points) on 16 vCPUs (AMD EPYC), summing to 14 min.", "r²SCAN+U search for the lowest filling of the orbitals (20 atoms, 12 k-points, spin-polarised, light settings): 72 s on 4 vCPUs (AMD EPYC).", "r²SCAN+U relaxation, 2 runs (20 atoms, 90 k-points, spin-polarised): 46 s (10 steps) and 61 s (8 steps) on 16 vCPUs (AMD EPYC).", "r²SCAN+U single point with band energies, 5 runs (20 atoms, spin-polarised): from 24 s (60 k-points, bands at 21 k-points) to 57 s (168 k-points, bands at 281 k-points) on 16 vCPUs (AMD EPYC), summing to 3.4 min.", "r²SCAN+U+SOC single point with band energies, 2 runs (20 atoms, 60 k-points): 2.8 min (bands at 21 k-points) and 22 min (with a search for the band edges over many further k-points) on 16 vCPUs (AMD EPYC).", "Together these used 12 vCPU-hours."]}}